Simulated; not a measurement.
{"pair": "F–Br", "atomic_numbers": [9, 35], "series": ["Short-range repulsion between F and another atom", "Short-range repulsion between Br and another atom"], "about": "The energy of two neutral atoms as they're pushed together, over that of the separate atoms in the same method. It sets how an ion scatters and slows in plasma etching, sputtering and implantation. Each value is that of the lowest electronic state found with the nuclei at rest. A real collision can be too fast to stay in that state, and can eject electrons, and in a solid the neighbours change the last few eV.", "method": "All-electron calculations in PySCF, spin-unrestricted, with scalar relativity (spin-free X2C), Gaussian nuclei, density fitting and no spin–orbit coupling. The basis is Dyall's uncontracted all-electron triple-zeta one, to which we added even-tempered diffuse functions, and d and f functions in its gaps. It has no counterpoise correction. Of the functionals, r²SCAN is the main one, and only ωB97M-V has a term for dispersion.", "search": "At each distance r²SCAN searched the spins and the numbers of filled σ, π, δ and φ orbitals, in the like double-zeta basis, with real orbitals and the symmetry C2v. It moved one electron at a time, tried the neighbouring distances' configurations and orbitals, and tried opposite spins on the two atoms. The other methods ranked up to twelve of its configurations within 2 eV of its lowest, in that basis. Its own lowest few and each of theirs were then run in the triple-zeta basis, where each method gives its lowest. They all start from r²SCAN's orbitals, so they can miss a state that it puts higher or lacks, as where Hartree–Fock would part the two spins further, or slide into another of the same symmetry. No solution's stability was tested, so one may be a saddle point, and too high. For each free atom, up to eight within 2 eV were run in every method. A d-block atom was also run from every high-spin filling of its s and d orbitals, and of their hybrids. Under about 100 eV, Hartree–Fock then made a like search of its own for the pair, and gives the lower of its two results. MP2 and CCSD(T) weren't run on that search's states.", "correlated_methods": "CCSD(T) is unrestricted MP2 in the triple-zeta basis, plus the difference between CCSD(T) and MP2 in the double-zeta one, without its highest empty orbitals. For the pair it's the lowest over the configurations that are lowest in r²SCAN, ωB97M-V or MP2. A run with an amplitude over 0.6 has broken down, and isn't counted, for the pair or for an atom. CCSD(T) also needs the same Hartree–Fock determinant in both bases. So under 100 eV it isn't given where a jump in the difference between their MP2 correlation energies suggests otherwise, as at about 0.2% of points. MP2 and CCSD(T) correlate the outer 34 of the 44 electrons, and are given only at distances where a gap still lies between those and the rest. In MP2 tests of four heavy pairs that freeze shallow shells, that raised the repulsion by up to 4% at 20 to 110 eV, and by up to 16% at a few eV.", "formulas": "ZBL, Kr–C and Molière aren't calculations of this pair. They're the general screened Coulomb formulas that simulators of sputtering and implantation use, with the last two on Firsov's screening length, as in SDTrimSP's manual (Mutzke et al., report IPP 2019-02).", "numerical_checks": "A sample of 89 pairs was searched again, about twice as widely. Atoms with open d shells are the hardest to search, and there is one such atom in 39 of those pairs, and two in 14. Of the sample's 1845 distances, the second search was over 0.05 eV lower at 5 (at worst by 0.08 eV, for Mg–La at 2.2 Å, or 4% of its energy of 2.11 eV), and the first at 4 (at worst by 0.12 eV, for Br–Zr at 2 Å, or 7.1% of its energy of -1.67 eV). At 24 test geometries of 12 pairs, a much finer grid, exact integrals on the same density, and dropping fewer nearly dependent functions each moved r²SCAN's repulsion by at most 0.004 eV, and at most 0.7%.", "lab_check": "This sort of pair hasn't been checked against measurements, which we have only for pairs of noble gases. Pairs of noble gases missed our check against 26 curves of 14 pairs, which were fitted to the scattering of fast beams between 1954 and 1974, and mostly come from one review (Leonas, Sov. Phys. Usp. 15, 266 (1973)). At the middles of those curves, from 0.4 to 78 eV, r²SCAN's closest approach is off by a mean 5.4% (the mark was 5%, the signed mean is +3.7% and the worst 13%), CCSD(T)'s by 5.4% and the ZBL formula's by 9.7%. In its changes between pairs, of a mean 0.61 Å, r²SCAN is off by 21% (the mark was a third), with the right sign in 219 of the 222 over 0.1 Å.", "free_atoms_in_r²SCAN": {"F": {"spin": 1, "highest_filled_level_eV": -10.77}, "Br": {"spin": 1, "highest_filled_level_eV": -7.75}}, "energies_eV": [{"distance_Å": 0.15, "r²SCAN": 10464.9, "LDA": 10453.4, "PBE0": 10462.7, "ωB97M-V": 10465.9, "Hartree–Fock": 10468.0, "MP2": 10464.0, "CCSD(T)": 10464.2, "ZBL": 10589.5, "Kr–C": 10624.2, "Molière": 10191.4}, {"distance_Å": 0.2, "r²SCAN": 6061.0, "LDA": 6050.1, "PBE0": 6059.1, "ωB97M-V": 6062.0, "Hartree–Fock": 6064.3, "MP2": 6060.2, "CCSD(T)": 6060.3, "ZBL": 6098.4, "Kr–C": 6163.8, "Molière": 5955.1}, {"distance_Å": 0.25, "r²SCAN": 3887.2, "LDA": 3876.4, "PBE0": 3886.3, "ωB97M-V": 3888.7, "Hartree–Fock": 3896.0, "MP2": 3889.0, "CCSD(T)": 3889.7, "ZBL": 3813.4, "Kr–C": 3899.7, "Molière": 3826.3}, {"distance_Å": 0.3, "r²SCAN": 2561.5, "LDA": 2552.8, "PBE0": 2560.6, "ωB97M-V": 2562.5, "Hartree–Fock": 2568.1, "MP2": 2562.0, "CCSD(T)": 2562.6, "ZBL": 2520.2, "Kr–C": 2609.5, "Molière": 2622.3}, {"distance_Å": 0.35, "r²SCAN": 1740.1, "LDA": 1732.6, "PBE0": 1739.2, "ωB97M-V": 1740.7, "Hartree–Fock": 1745.4, "MP2": 1739.9, "CCSD(T)": 1740.5, "ZBL": 1735.0, "Kr–C": 1816.4, "Molière": 1881.4}, {"distance_Å": 0.4, "r²SCAN": 1218.7, "LDA": 1212.1, "PBE0": 1217.9, "ωB97M-V": 1219.2, "Hartree–Fock": 1223.0, "MP2": 1218.4, "CCSD(T)": 1218.8, "ZBL": 1233.1, "Kr–C": 1302.4, "Molière": 1395.5}, {"distance_Å": 0.45, "r²SCAN": 878.4, "LDA": 872.6, "PBE0": 877.7, "ωB97M-V": 878.9, "Hartree–Fock": 881.4, "MP2": 878.4, "CCSD(T)": 878.5, "ZBL": 899.3, "Kr–C": 956.1, "Molière": 1061.0}, {"distance_Å": 0.5, "r²SCAN": 650.0, "LDA": 645.0, "PBE0": 649.5, "ωB97M-V": 650.8, "Hartree–Fock": 652.6, "MP2": 650.0, "CCSD(T)": 650.3, "ZBL": 669.9, "Kr–C": 715.5, "Molière": 821.7}, {"distance_Å": 0.6, "r²SCAN": 377.3, "LDA": 372.8, "PBE0": 377.0, "ωB97M-V": 378.0, "Hartree–Fock": 381.3, "MP2": 377.3, "CCSD(T)": 377.9, "ZBL": 391.1, "Kr–C": 419.8, "Molière": 512.7}, {"distance_Å": 0.7, "r²SCAN": 223.4, "LDA": 219.7, "PBE0": 223.1, "ωB97M-V": 223.9, "Hartree–Fock": 226.9, "MP2": 223.2, "CCSD(T)": 223.8, "ZBL": 240.4, "Kr–C": 258.8, "Molière": 331.7}, {"distance_Å": 0.8, "r²SCAN": 129.2, "LDA": 126.3, "PBE0": 129.0, "ωB97M-V": 129.6, "Hartree–Fock": 131.7, "MP2": 128.9, "CCSD(T)": 129.4, "ZBL": 153.5, "Kr–C": 165.7, "Molière": 219.8}, {"distance_Å": 0.9, "r²SCAN": 73.24, "LDA": 70.92, "PBE0": 73.12, "ωB97M-V": 73.55, "Hartree–Fock": 75.17, "MP2": 72.91, "CCSD(T)": 73.29, "ZBL": 101.0, "Kr–C": 109.3, "Molière": 148.2}, {"distance_Å": 1.0, "r²SCAN": 40.68, "LDA": 38.71, "PBE0": 40.6, "ωB97M-V": 40.91, "Hartree–Fock": 42.36, "MP2": 40.36, "CCSD(T)": 40.7, "ZBL": 68.04, "Kr–C": 73.77, "Molière": 101.2}, {"distance_Å": 1.1, "r²SCAN": 21.8, "LDA": 20.04, "PBE0": 21.73, "ωB97M-V": 21.95, "Hartree–Fock": 23.39, "MP2": 21.49, "CCSD(T)": 21.8, "ZBL": 46.75, "Kr–C": 50.73, "Molière": 69.84}, {"distance_Å": 1.2, "r²SCAN": 10.81, "LDA": 9.188, "PBE0": 10.75, "ωB97M-V": 10.9, "Hartree–Fock": 12.42, "MP2": 10.52, "CCSD(T)": 10.82, "ZBL": 32.68, "Kr–C": 35.4, "Molière": 48.6}, {"distance_Å": 1.3, "r²SCAN": 4.438, "LDA": 2.903, "PBE0": 4.388, "ωB97M-V": 4.48, "Hartree–Fock": 6.113, "MP2": 4.158, "CCSD(T)": 4.456, "ZBL": 23.19, "Kr–C": 25.0, "Molière": 34.07}, {"distance_Å": 1.4, "r²SCAN": 0.787, "LDA": -0.683, "PBE0": 0.756, "ωB97M-V": 0.802, "Hartree–Fock": 2.568, "MP2": 0.527, "CCSD(T)": 0.821, "ZBL": 16.68, "Kr–C": 17.82, "Molière": 24.02}, {"distance_Å": 1.5, "r²SCAN": -1.232, "LDA": -2.652, "PBE0": -1.236, "ωB97M-V": -1.224, "Hartree–Fock": 0.681, "MP2": -1.465, "CCSD(T)": -1.178, "ZBL": 12.16, "Kr–C": 12.8, "Molière": 17.02}, {"distance_Å": 1.6, "r²SCAN": -2.259, "LDA": -3.64, "PBE0": -2.231, "ωB97M-V": -2.244, "Hartree–Fock": -0.2, "MP2": -2.463, "CCSD(T)": -2.184, "ZBL": 8.961, "Kr–C": 9.251, "Molière": 12.12}], "closest_approach": {"about": "The turning point of a head-on collision with that energy in the centre-of-mass frame, by interpolating each method's energies.", "values": [{"energy_eV": 1, "distance_Å": {"r²SCAN": 1.392, "LDA": 1.346, "PBE0": 1.391, "ωB97M-V": 1.393, "Hartree–Fock": 1.478, "MP2": 1.383, "CCSD(T)": 1.393, "ZBL": 2.436, "Kr–C": 2.322, "Molière": 2.364}, "formulas'_errors_in_%_of_r²SCAN's_distance": {"ZBL": 75.0, "Kr–C": 66.8, "Molière": 69.8}, "of_the_methods_but_Hartree–Fock": {"spread_in_%_of_r²SCAN's_distance": 3.4, "against_ZBL": "all stop the atoms closer together"}}, {"energy_eV": 3, "distance_Å": {"r²SCAN": 1.333, "LDA": 1.298, "PBE0": 1.332, "ωB97M-V": 1.334, "Hartree–Fock": 1.384, "MP2": 1.326, "CCSD(T)": 1.333, "ZBL": 1.991, "Kr–C": 1.959, "Molière": 2.022}, "formulas'_errors_in_%_of_r²SCAN's_distance": {"ZBL": 49.4, "Kr–C": 46.9, "Molière": 51.7}, "of_the_methods_but_Hartree–Fock": {"spread_in_%_of_r²SCAN's_distance": 2.7, "against_ZBL": "all stop the atoms closer together"}}, {"energy_eV": 10, "distance_Å": {"r²SCAN": 1.21, "LDA": 1.19, "PBE0": 1.209, "ωB97M-V": 1.211, "Hartree–Fock": 1.232, "MP2": 1.206, "CCSD(T)": 1.21, "ZBL": 1.564, "Kr–C": 1.576, "Molière": 1.657}, "formulas'_errors_in_%_of_r²SCAN's_distance": {"ZBL": 29.2, "Kr–C": 30.2, "Molière": 36.9}, "of_the_methods_but_Hartree–Fock": {"spread_in_%_of_r²SCAN's_distance": 1.7, "against_ZBL": "all stop the atoms closer together"}}, {"energy_eV": 30, "distance_Å": {"r²SCAN": 1.05, "LDA": 1.04, "PBE0": 1.049, "ωB97M-V": 1.051, "Hartree–Fock": 1.059, "MP2": 1.048, "CCSD(T)": 1.05, "ZBL": 1.225, "Kr–C": 1.247, "Molière": 1.336}, "formulas'_errors_in_%_of_r²SCAN's_distance": {"ZBL": 16.6, "Kr–C": 18.8, "Molière": 27.3}, "of_the_methods_but_Hartree–Fock": {"spread_in_%_of_r²SCAN's_distance": 1.0, "against_ZBL": "all stop the atoms closer together"}}, {"energy_eV": 100, "distance_Å": {"r²SCAN": 0.846, "LDA": 0.841, "PBE0": 0.845, "ωB97M-V": 0.846, "Hartree–Fock": 0.849, "MP2": 0.845, "CCSD(T)": 0.846, "ZBL": 0.902, "Kr–C": 0.922, "Molière": 1.003}, "formulas'_errors_in_%_of_r²SCAN's_distance": {"ZBL": 6.7, "Kr–C": 9.0, "Molière": 18.6}, "of_the_methods_but_Hartree–Fock": {"spread_in_%_of_r²SCAN's_distance": 0.6, "against_ZBL": "all stop the atoms closer together"}}, {"energy_eV": 300, "distance_Å": {"r²SCAN": 0.644, "LDA": 0.641, "PBE0": 0.644, "ωB97M-V": 0.644, "Hartree–Fock": 0.646, "MP2": 0.644, "CCSD(T)": 0.644, "ZBL": 0.653, "Kr–C": 0.669, "Molière": 0.724}, "formulas'_errors_in_%_of_r²SCAN's_distance": {"ZBL": 1.5, "Kr–C": 3.8, "Molière": 12.5}, "of_the_methods_but_Hartree–Fock": {"spread_in_%_of_r²SCAN's_distance": 0.5, "against_ZBL": "all stop the atoms closer together"}}, {"energy_eV": 1000, "distance_Å": {"r²SCAN": 0.4297, "LDA": 0.4288, "PBE0": 0.4296, "ωB97M-V": 0.4298, "Hartree–Fock": 0.4302, "MP2": 0.4297, "CCSD(T)": 0.4297, "ZBL": 0.4328, "Kr–C": 0.4425, "Molière": 0.4613}, "formulas'_errors_in_%_of_r²SCAN's_distance": {"ZBL": 0.7, "Kr–C": 3.0, "Molière": 7.4}, "of_the_methods_but_Hartree–Fock": {"spread_in_%_of_r²SCAN's_distance": 0.2, "against_ZBL": "all stop the atoms closer together"}}, {"energy_eV": 3000, "distance_Å": {"r²SCAN": 0.2806, "LDA": 0.2802, "PBE0": 0.2806, "ωB97M-V": 0.2807, "Hartree–Fock": 0.2809, "MP2": 0.2807, "CCSD(T)": 0.2807, "ZBL": 0.2783, "Kr–C": 0.282, "Molière": 0.2814}, "formulas'_errors_in_%_of_r²SCAN's_distance": {"ZBL": -0.8, "Kr–C": 0.5, "Molière": 0.3}, "of_the_methods_but_Hartree–Fock": {"spread_in_%_of_r²SCAN's_distance": 0.2, "against_ZBL": "all stop the atoms farther apart"}}]}, "momentum_transfer_cross_section": {"about": "The classical scattering integral of 1 − cos θ over the impact area, at that energy in the centre-of-mass frame, by our own quadrature. A calculated curve counts only where it's positive, so the pair's attraction is left out. The nuclear stopping is the energy that the moving atom loses to one at rest, integrated over the impact area, and so is that area times half its loss in a head-on collision. It's for the elements' mean masses, and leaves out electronic stopping.", "values": [{"energy_eV": 100, "area_Å²": {"r²SCAN": 2.61, "LDA": 2.58, "PBE0": 2.6, "ωB97M-V": 2.61, "Hartree–Fock": 2.63, "MP2": 2.6, "CCSD(T)": 2.61, "ZBL": 3.11, "Kr–C": 3.25, "Molière": 3.81}, "formulas'_errors_in_%_of_r²SCAN's_area": {"ZBL": 19.2, "Kr–C": 24.6, "Molière": 46.3}, "nuclear_stopping": {"F on Br": {"energy_in_the_laboratory_eV": 124, "eV_Å²": {"r²SCAN": 100.0, "ZBL": 119.0}}, "Br on F": {"energy_in_the_laboratory_eV": 521, "eV_Å²": {"r²SCAN": 421.0, "ZBL": 502.0}}}}, {"energy_eV": 300, "area_Å²": {"r²SCAN": 1.61, "LDA": 1.6, "PBE0": 1.61, "ωB97M-V": 1.61, "Hartree–Fock": 1.62, "MP2": 1.61, "CCSD(T)": 1.61, "ZBL": 1.69, "Kr–C": 1.77, "Molière": 2.1}, "formulas'_errors_in_%_of_r²SCAN's_area": {"ZBL": 5.3, "Kr–C": 10.2, "Molière": 30.7}, "nuclear_stopping": {"F on Br": {"energy_in_the_laboratory_eV": 371, "eV_Å²": {"r²SCAN": 185.0, "ZBL": 195.0}}, "Br on F": {"energy_in_the_laboratory_eV": 1562, "eV_Å²": {"r²SCAN": 780.0, "ZBL": 821.0}}}}, {"energy_eV": 1000, "area_Å²": {"r²SCAN": 0.774, "LDA": 0.77, "PBE0": 0.774, "ωB97M-V": 0.775, "Hartree–Fock": 0.777, "MP2": 0.774, "CCSD(T)": 0.774, "ZBL": 0.782, "Kr–C": 0.82, "Molière": 0.928}, "formulas'_errors_in_%_of_r²SCAN's_area": {"ZBL": 1.1, "Kr–C": 5.9, "Molière": 19.9}, "nuclear_stopping": {"F on Br": {"energy_in_the_laboratory_eV": 1238, "eV_Å²": {"r²SCAN": 297.0, "ZBL": 301.0}}, "Br on F": {"energy_in_the_laboratory_eV": 5206, "eV_Å²": {"r²SCAN": 1250.0, "ZBL": 1260.0}}}}, {"energy_eV": 3000, "area_Å²": {"r²SCAN": 0.347, "LDA": 0.346, "PBE0": 0.347, "ωB97M-V": 0.348, "Hartree–Fock": 0.348, "MP2": 0.347, "CCSD(T)": 0.348, "ZBL": 0.345, "Kr–C": 0.358, "Molière": 0.373}, "formulas'_errors_in_%_of_r²SCAN's_area": {"ZBL": -0.7, "Kr–C": 3.1, "Molière": 7.4}, "nuclear_stopping": {"F on Br": {"energy_in_the_laboratory_eV": 3713, "eV_Å²": {"r²SCAN": 400.0, "ZBL": 398.0}}, "Br on F": {"energy_in_the_laboratory_eV": 15617, "eV_Å²": {"r²SCAN": 1680.0, "ZBL": 1670.0}}}}]}, "electronic_states": {"about": "In r²SCAN. The screening is the energy as a share of the bare nuclei's repulsion. The spin is the excess of electrons with one spin over those with the other, or 2S. Where S² is well over S(S + 1), the determinant mixes several spin states, and its spin needn't be the true ground state's. Other methods' spins are given where their lowest configuration's differs. A dipole is positive if the second atom's end is. The next configuration's energy is over the lowest's, and is given only where one that was run lies within 1 eV. It has to differ in its numbers of σ, π, δ or φ electrons, or of doubly filled orbitals.", "values": [{"distance_Å": 0.15, "screening": 0.346, "electrons": "19 σ, 20 π, 5 δ", "spin": 2, "S²": 2.0, "highest_filled_level_eV": -4.18, "dipole_D": 0.18, "starts_tried": 16}, {"distance_Å": 0.2, "screening": 0.267, "electrons": "19 σ, 20 π, 5 δ", "spin": 2, "S²": 2.0, "highest_filled_level_eV": -4.07, "dipole_D": -0.13, "next_configuration_eV": 0.96, "starts_tried": 16}, {"distance_Å": 0.25, "screening": 0.214, "electrons": "20 σ, 20 π, 4 δ", "spin": 0, "S²": 0.0, "highest_filled_level_eV": -3.61, "dipole_D": -4.26, "spin_in_other_methods": {"Hartree–Fock": 2}, "next_configuration_eV": 0.85, "starts_tried": 14}, {"distance_Å": 0.3, "screening": 0.169, "electrons": "20 σ, 20 π, 4 δ", "spin": 0, "S²": 0.0, "highest_filled_level_eV": -4.06, "dipole_D": -3.17, "starts_tried": 12}, {"distance_Å": 0.35, "screening": 0.134, "electrons": "20 σ, 20 π, 4 δ", "spin": 0, "S²": 0.0, "highest_filled_level_eV": -5.02, "dipole_D": -1.84, "starts_tried": 8}, {"distance_Å": 0.4, "screening": 0.107, "electrons": "20 σ, 20 π, 4 δ", "spin": 0, "S²": 0.0, "highest_filled_level_eV": -5.38, "dipole_D": -0.62, "starts_tried": 8}, {"distance_Å": 0.45, "screening": 0.0871, "electrons": "20 σ, 20 π, 4 δ", "spin": 0, "S²": 0.5, "highest_filled_level_eV": -4.77, "dipole_D": -0.01, "next_configuration_eV": 0.41, "starts_tried": 9}, {"distance_Å": 0.5, "screening": 0.0717, "electrons": "20 σ, 20 π, 4 δ", "spin": 2, "S²": 2.0, "highest_filled_level_eV": -4.31, "dipole_D": 0.34, "starts_tried": 7}, {"distance_Å": 0.6, "screening": 0.0499, "electrons": "20 σ, 20 π, 4 δ", "spin": 0, "S²": 0.0, "highest_filled_level_eV": -4.76, "dipole_D": -3.91, "starts_tried": 6}, {"distance_Å": 0.7, "screening": 0.0345, "electrons": "20 σ, 20 π, 4 δ", "spin": 0, "S²": 0.0, "highest_filled_level_eV": -5.31, "dipole_D": -4.1, "starts_tried": 6}, {"distance_Å": 0.8, "screening": 0.0228, "electrons": "20 σ, 20 π, 4 δ", "spin": 0, "S²": 0.0, "highest_filled_level_eV": -4.96, "dipole_D": -3.91, "starts_tried": 5}, {"distance_Å": 0.9, "screening": 0.0145, "electrons": "20 σ, 20 π, 4 δ", "spin": 0, "S²": 0.0, "highest_filled_level_eV": -4.97, "dipole_D": -3.54, "starts_tried": 5}, {"distance_Å": 1.0, "screening": 0.00897, "electrons": "20 σ, 20 π, 4 δ", "spin": 0, "S²": 0.0, "highest_filled_level_eV": -5.16, "dipole_D": -2.99, "starts_tried": 5}, {"distance_Å": 1.1, "screening": 0.00529, "electrons": "20 σ, 20 π, 4 δ", "spin": 0, "S²": 0.0, "highest_filled_level_eV": -5.47, "dipole_D": -2.32, "starts_tried": 5}, {"distance_Å": 1.2, "screening": 0.00286, "electrons": "20 σ, 20 π, 4 δ", "spin": 0, "S²": 0.0, "highest_filled_level_eV": -5.83, "dipole_D": -1.62, "starts_tried": 5}, {"distance_Å": 1.3, "screening": 0.00127, "electrons": "20 σ, 20 π, 4 δ", "spin": 0, "S²": 0.0, "highest_filled_level_eV": -6.23, "dipole_D": -0.96, "starts_tried": 5}, {"distance_Å": 1.4, "screening": 0.000243, "electrons": "20 σ, 20 π, 4 δ", "spin": 0, "S²": 0.0, "highest_filled_level_eV": -6.61, "dipole_D": -0.35, "starts_tried": 5}, {"distance_Å": 1.5, "screening": -0.000407, "electrons": "20 σ, 20 π, 4 δ", "spin": 0, "S²": 0.0, "highest_filled_level_eV": -6.97, "dipole_D": 0.19, "starts_tried": 5}, {"distance_Å": 1.6, "screening": -0.000797, "electrons": "20 σ, 20 π, 4 δ", "spin": 0, "S²": 0.0, "highest_filled_level_eV": -7.3, "dipole_D": 0.66, "starts_tried": 5}]}, "convergence_with_the_basis": [{"distance_Å": 0.3, "r²SCAN_eV": {"double_zeta": 2581.9, "triple_zeta": 2561.5, "quadruple_zeta": 2560.2}, "triple_over_quadruple_in_%": 0.1}, {"distance_Å": 0.6, "r²SCAN_eV": {"double_zeta": 382.2, "triple_zeta": 377.3, "quadruple_zeta": 376.8}, "triple_over_quadruple_in_%": 0.1}, {"distance_Å": 1.1, "r²SCAN_eV": {"double_zeta": 22.08, "triple_zeta": 21.8, "quadruple_zeta": 21.76}, "triple_over_quadruple_in_%": 0.2}, {"distance_Å": 1.3, "r²SCAN_eV": {"double_zeta": 4.601, "triple_zeta": 4.438, "quadruple_zeta": 4.416}, "triple_over_quadruple_in_%": 0.5}], "against_VASP": {"about": "How close VASP's PAW files can come. These are other runs than those above: r²SCAN without spin and with Fermi smearing of 0.3 eV, for the pair and its atoms, so that both codes treat spin and occupations alike. The values are free energies. VASP had its PBE-made files, a cubic box of 11 Å and the stated cutoff. Its error is against PySCF with all electrons, and includes those of its frozen cores, its overlapping spheres, its cutoff and its box, and that of PySCF's basis. The box's reached 3.5% in tests with Cs, at 3 eV. VASP's error is given as a percentage only where the all-electron repulsion is over 3 eV. A null is a run that didn't converge or finish, as VASP's may not where its spheres overlap far.", "values": [{"distance_Å": 0.7, "all_electrons_eV": 223.1, "VASP_eV": {"F and Br at 400 eV": 185.1, "F_h_GW and Br_GW at 900 eV": 189.3}, "error_in_%": {"F and Br at 400 eV": -17.1, "F_h_GW and Br_GW at 900 eV": -15.1}}, {"distance_Å": 0.8, "all_electrons_eV": 128.9, "VASP_eV": {"F and Br at 400 eV": 107.5, "F_h_GW and Br_GW at 900 eV": 110.8}, "error_in_%": {"F and Br at 400 eV": -16.7, "F_h_GW and Br_GW at 900 eV": -14.1}}, {"distance_Å": 0.9, "all_electrons_eV": 72.96, "VASP_eV": {"F and Br at 400 eV": 61.64, "F_h_GW and Br_GW at 900 eV": 64.3}, "error_in_%": {"F and Br at 400 eV": -15.5, "F_h_GW and Br_GW at 900 eV": -11.9}}, {"distance_Å": 1.0, "all_electrons_eV": 40.41, "VASP_eV": {"F and Br at 400 eV": 34.95, "F_h_GW and Br_GW at 900 eV": 36.74}, "error_in_%": {"F and Br at 400 eV": -13.5, "F_h_GW and Br_GW at 900 eV": -9.1}}, {"distance_Å": 1.1, "all_electrons_eV": 21.52, "VASP_eV": {"F and Br at 400 eV": 19.29, "F_h_GW and Br_GW at 900 eV": 20.18}, "error_in_%": {"F and Br at 400 eV": -10.4, "F_h_GW and Br_GW at 900 eV": -6.2}}, {"distance_Å": 1.2, "all_electrons_eV": 10.54, "VASP_eV": {"F and Br at 400 eV": 9.885, "F_h_GW and Br_GW at 900 eV": 10.14}, "error_in_%": {"F and Br at 400 eV": -6.2, "F_h_GW and Br_GW at 900 eV": -3.8}}, {"distance_Å": 1.3, "all_electrons_eV": 4.161, "VASP_eV": {"F and Br at 400 eV": 4.134, "F_h_GW and Br_GW at 900 eV": 4.073}, "error_in_%": {"F and Br at 400 eV": -0.6, "F_h_GW and Br_GW at 900 eV": -2.1}}, {"distance_Å": 1.4, "all_electrons_eV": 0.509, "VASP_eV": {"F and Br at 400 eV": 0.638, "F_h_GW and Br_GW at 900 eV": 0.498}}, {"distance_Å": 1.5, "all_electrons_eV": -1.509, "VASP_eV": {"F and Br at 400 eV": -1.395, "F_h_GW and Br_GW at 900 eV": -1.514}}, {"distance_Å": 1.6, "all_electrons_eV": -2.537, "VASP_eV": {"F and Br at 400 eV": -2.469, "F_h_GW and Br_GW at 900 eV": -2.545}}, {"distance_Å": 1.8, "all_electrons_eV": -3.017, "VASP_eV": {"F and Br at 400 eV": -2.992, "F_h_GW and Br_GW at 900 eV": -3.021}}, {"distance_Å": 2.0, "all_electrons_eV": -2.6, "VASP_eV": {"F and Br at 400 eV": -2.588, "F_h_GW and Br_GW at 900 eV": -2.595}}]}, "run_times": ["a free atom's levels in PySCF, in r²SCAN and then Hartree–Fock, to choose its frozen core, 2 runs (1 atoms): 3 to 5 s each on 16 vCPUs (AMD EPYC).", "all-electron runs of a free atom in PySCF: a search of its configurations in r²SCAN, and then LDA, PBE0, ωB97M-V, Hartree–Fock, MP2 and CCSD(T), 2 runs (1 atoms): 5 to 24 s each on 16 vCPUs (AMD EPYC).", "all-electron runs of the pair at each distance in PySCF: a search of its configurations in r²SCAN, and then LDA, PBE0, ωB97M-V, Hartree–Fock, MP2 and CCSD(T) (2 atoms): 1,722 s on 16 vCPUs (AMD EPYC).", "a search of the pair's configurations, in all-electron Hartree–Fock in PySCF (2 atoms): 67 s on 16 vCPUs (Intel Xeon).", "all-electron r²SCAN single points without spin in PySCF, of the pair and its atoms (2 atoms): 43 s on 16 vCPUs (AMD EPYC)."]}